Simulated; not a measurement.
{"formula": "Pd2Pt2SeS3", "space_group": "P-4m2", "property": "electric field gradients and quadrupole couplings", "method": {"name": "r²SCAN", "program": "dft", "known_error": "In our tests on 74 crystals, 83 quadrupole couplings of various elements lay typically 10% from the measured ones, and within 25% four times in five, though small ones can be far off."}, "notes": ["The gradients are for atoms at rest. Vzz is the tensor's principal value of largest size. A coupling is the size of eQVzz/h, for the isotope's tabulated quadrupole moment Q (Stone, IAEA, INDC(NDS)-0833, 2021). A site's number counts its element's sites in the structure's order.", "Spin–orbit coupling is left out, which can move the gradients at and beside Pt. In our tests it moved some heavy elements' by next to nothing, and Bi's in Bi₂Se₃ by over half."], "caution": "Some of these results are doubtful; see the notes after them.", "values": {"sites": {"Pd": {"Vzz_1e21_V_per_m2": null}, "Pt": {"Vzz_1e21_V_per_m2": null}, "Se": {"Vzz_1e21_V_per_m2": 10.8, "asymmetry": 0.0}, "S1": {"Vzz_1e21_V_per_m2": 2.08, "asymmetry": 0.0, "Vzz_axis": "along c", "isotope": "33S", "quadrupole_coupling_size_MHz": 3.49, "highest_NQR_line_MHz": 1.74}, "S2": {"Vzz_1e21_V_per_m2": -3.16, "asymmetry": 0.94, "Vzz_axis": "at right angles to c", "isotope": "33S", "quadrupole_coupling_size_MHz": 5.3, "highest_NQR_line_MHz": 3.01}}}, "structure": {"cell": {"a": 3.531, "c": 12.473}, "sites": [["Pd", "2g", 0, 0.5, 0.1338], ["Pt", "2g", 0, 0.5, 0.6215], ["Se", "1a", 0, 0, 0], ["S", "1d", 0, 0, 0.5], ["S", "2e", 0, 0, 0.2573]], "relaxed_in": "r²SCAN", "starting_structure": "a calculated one, made by putting other elements into a structure from the Materials Project or the Crystallography Open Database and relaxing it with the learned potential PET-OMat"}, "ground_state": {"method": "r²SCAN", "program": "dft", "energy_above_hull_meV_per_atom": 20, "magnetic_order": "none"}, "notes_on_the_results": {"notes": ["In 10²¹ V/m², Vzz comes out as −4.07 (asymmetry 0.31) at Pd and +10.9 (asymmetry 0.94) at Pt. That isn't given as a value, since it's what is left of large parts that cancel, on which our codes have disagreed.", "By Löwdin's projections, S1's p orbital along the axis of Vzz holds 1.42 electrons, and the two across it 1.50 each on average; S2's p orbital along the axis of Vzz holds 1.55 electrons, and the two across it 1.46 each on average. These counts move charge from anions to cations, so they compare only between sites with like neighbours, and to about 0.03 electron. In our tests an imbalance of under 0.2 electron followed the gradient poorly.", "At Se, a coarser mesh of k-points may change the gradient by up to a quarter, or by 0.04 × 10²¹ V/m² where it is small.", "Where the asymmetry is near 1, Vzz's sign and axis say little.", "The remaining notes are on the crystal's structure and ground state.", "The ground state's bands, in r²SCAN, touch or overlap only slightly, and that functional can close a real gap.", "Spin–orbit coupling takes the ground state's density of states at the Fermi level from 0.07 to 0.04 per eV per atom."]}, "run_times": {"this_property": ["r²SCAN single point with electric field gradients (8 atoms, 2,592 k-points): 25 s on 16 vCPUs (AMD EPYC).", "r²SCAN single point with electric field gradients (8 atoms, 1,200 k-points): 42 s on 4 vCPUs (AMD EPYC).", "r²SCAN single point (8 atoms, 588 k-points): 34 s on 4 vCPUs (AMD EPYC).", "Together these used 12 vCPU-minutes."]}}